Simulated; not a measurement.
{"material": "amorphous SiO₂/largely crystalline HfO₂ with an oxide layer of 75% V and 25% Ta", "family": "dipole layers between amorphous silica and largely crystalline hafnia", "design": {"dopant": "Ta", "codopant": "V", "share": 75}, "added_cations_1e14_per_cm2": {"Ta": 1.81, "V": 5.44}, "method": "Learned potentials made this structure. NEP89 quenched the two films, and PET-MAD relaxed them, and then, with every mass set to 25 u, melted the middle of the stack at 5000 K, held it at 3200 K for 4.5 ps, cooled it to 1400 K in 9 ps and then to 100 K, and relaxed it. r²SCAN at 500 eV (PAW, Γ point, dipole correction) then relaxed it for up to 12 steps, towards 0.12 eV/Å. Atoms tagged 0 stayed where the potentials put them, and those tagged 2 moved as one body. The undoped stacks' and crystalline oxides' values were calculated beforehand in the DFT code, with the same PAW files. A threshold shift is the vacuum step of a blank, which is the same stack with a layer of HfO₂, less this stack's.", "check_against_measurements": "This method missed its check: for six elements, differences between mean shifts were 0.32 V off, where 0.25 was allowed and predicting no change gives 0.44. That supports a large change's direction, and not its size. The other quantities are unchecked. No measured shift was compared for V.", "limits": "There is no silicon channel, gate metal or fixed charge, and the layer was put at the interface by hand. The potentials have no explicit long-range electrostatics. PET-MAD's energies favour large dipoles more than r²SCAN's do, so it probably exaggerates differences between layers. The slab's free faces can set its gap. The melt's height is fixed by an assumed volume for each oxide, which the added thickness mostly repeats.", "note": "This is one small glass. Its step scatters from glass to glass by 0.6 to 1.2 V, depending on the layer, so only the mean of many is a prediction. A state's shares are as the DFT code divides it among the atoms, and another division would give other shares.", "zero_of_the_shifts": "The blank only adds HfO₂ to HfO₂, which should shift nothing, yet its vacuum step lies 0.26 ± 0.05 V from that of the stack with no layer, for an unknown cause. So the zero of these shifts is unsure by about that much, and those from the blank were mostly more negative than the measured ones.", "threshold_shift_of_all_cells_V": {"mean": -0.383, "standard_error": 0.068, "cells": 124, "mean_from_the_stack_with_no_layer": -0.123}, "r2SCAN": {"vacuum_step_hafnia_less_silica_eV": 0.116, "slab_gap_eV": 1.579, "highest_filled_state_shares": {"Si": 0.0, "O": 0.95, "Hf": 0.05, "V": 0.0, "Ta": 0.0}, "lowest_empty_state_shares": {"Si": 0.01, "O": 0.23, "Hf": 0.0, "V": 0.76, "Ta": 0.01}, "threshold_shift_V": -1.659, "largest_force_left_eV_per_angstrom": 0.097, "dopants": {"Ta": {"effective_coordination_number": 4.95, "oxygen_bond_angstrom": 1.93, "share_of_its_oxygens_on_Si": 0.27, "share_of_its_oxygens_on_Hf": 0.27}, "V": {"effective_coordination_number": 3.92, "oxygen_bond_angstrom": 1.718, "share_of_its_oxygens_on_Si": 0.04, "share_of_its_oxygens_on_Hf": 0.65}}, "Si_O_Si_bridges": 45, "oxygens_on_one_Si": 6, "O_O_bonds": 0}, "structure_from_the_learned_potentials": {"cell_angstrom": [10.5, 10.5, 30.0], "elements": "Si O Si Si Si O O O O Si O O Si O O O O O Si O O Si O O Si Si O Si O Si O O O O Si O O Si O Si O O O Si Si O Si Si Si O Si O O O Si O O O O O O O O Si O O O O O Si O O Hf O Hf O O O O O O Hf O O O Hf Hf O Hf O O Hf Hf Hf O O Hf O Hf O O Hf Hf Hf O Hf O O O Hf O O Hf Hf Hf O O O O O O Hf O O Hf O O O O O O O O O O Hf O O Hf Hf O O O O O V O O V O O O O Ta O O V O Ta O O O O O O O V V O V O O", "tags": "0000100111000100000111001101100111011011100001101100001110011011110010002212121222122121222221112111211221222211221221211221112222211111121111111111111111111111111111111111", "positions_angstrom": [[8.664, 9.329, 6.29], [10.185, 8.838, 6.229], [7.684, 6.596, 6.143], [7.259, 2.282, 8.569], [9.464, 8.487, 10.788], [2.057, 10.131, 6.211], [5.978, 1.662, 7.775], [2.804, 5.434, 11.285], [4.482, 7.401, 12.019], [2.809, 2.386, 9.123], [9.453, 3.037, 5.296], [3.985, 9.291, 7.686], [4.941, 5.082, 6.316], [9.586, 10.052, 10.372], [10.035, 4.465, 7.545], [1.264, 8.725, 8.275], [8.048, 9.364, 7.81], [1.68, 3.224, 8.342], [7.469, 8.053, 8.609], [3.722, 9.903, 12.603], [3.199, 7.672, 9.542], [2.129, 9.888, 12.302], [6.226, 5.941, 5.8], [8.746, 0.332, 5.679], [5.274, 4.387, 9.263], [4.277, 5.812, 11.792], [8.416, 2.32, 7.453], [8.954, 0.965, 10.828], [4.16, 3.223, 9.383], [5.539, 1.998, 6.229], [4.389, 0.881, 5.959], [0.64, 6.189, 12.506], [0.34, 7.732, 10.377], [7.785, 1.441, 9.843], [3.386, 0.126, 7.0], [2.284, 1.952, 10.576], [0.587, 4.919, 10.046], [2.026, 5.938, 6.163], [8.288, 0.758, 12.327], [4.81, 8.965, 11.868], [6.757, 3.726, 9.119], [6.88, 1.986, 5.306], [7.811, 8.13, 5.542], [4.512, 8.522, 8.987], [0.859, 4.606, 8.459], [10.161, 2.0, 10.997], [1.13, 2.106, 11.676], [1.22, 8.806, 6.653], [1.254, 5.053, 11.546], [5.278, 5.289, 10.619], [9.922, 4.499, 5.916], [8.8, 5.603, 5.521], [1.813, 5.718, 7.764], [5.887, 7.891, 8.469], [1.022, 7.215, 13.733], [1.204, 3.596, 12.296], [6.208, 9.217, 12.658], [4.932, 5.23, 7.92], [3.539, 5.602, 5.698], [1.974, 9.668, 10.702], [1.434, 0.836, 12.717], [0.9, 5.006, 5.4], [4.972, 9.382, 10.308], [1.717, 8.386, 9.743], [8.101, 7.941, 10.09], [9.12, 8.486, 12.401], [4.967, 3.49, 6.005], [1.839, 7.519, 5.91], [1.481, 8.648, 13.074], [8.409, 1.913, 5.882], [7.998, 6.759, 7.757], [3.024, 1.074, 8.244], [6.219, 5.214, 23.178], [7.331, 3.464, 22.888], [4.745, 10.436, 20.445], [10.052, 10.461, 22.69], [0.925, 5.3, 21.025], [7.662, 1.715, 24.702], [9.197, 4.7, 19.365], [4.853, 1.711, 24.654], [10.051, 3.457, 22.686], [3.555, 10.461, 24.277], [9.973, 7.168, 19.369], [2.083, 10.46, 22.885], [7.333, 10.466, 22.888], [1.537, 6.906, 19.982], [0.968, 1.711, 23.167], [2.204, 1.932, 17.249], [0.969, 8.711, 23.17], [2.411, 8.712, 24.699], [2.41, 1.714, 24.693], [8.807, 3.461, 24.275], [0.969, 5.21, 23.168], [10.438, 3.464, 20.579], [8.517, 9.908, 20.109], [3.412, 7.134, 20.351], [6.22, 8.715, 23.176], [7.8, 9.972, 14.993], [5.332, 6.957, 20.463], [5.928, 5.145, 21.07], [4.803, 10.464, 22.694], [1.959, 1.185, 19.423], [0.712, 6.533, 16.412], [8.806, 10.463, 24.277], [7.664, 5.212, 24.704], [5.099, 3.383, 20.398], [10.105, 1.712, 24.646], [4.854, 5.213, 24.652], [2.082, 6.961, 22.886], [6.217, 1.714, 23.177], [3.771, 1.845, 20.189], [7.601, 7.061, 19.84], [3.556, 6.96, 24.278], [3.553, 3.461, 24.277], [9.167, 8.248, 20.804], [10.05, 6.96, 22.686], [4.853, 8.711, 24.649], [6.996, 5.303, 17.793], [2.41, 5.211, 24.698], [5.855, 8.77, 21.093], [6.162, 1.54, 21.008], [8.809, 6.962, 24.278], [7.663, 8.718, 24.703], [8.932, 2.308, 20.26], [2.524, 4.036, 17.816], [4.455, 6.875, 15.802], [4.802, 6.962, 22.693], [10.105, 5.209, 24.643], [4.802, 3.461, 22.694], [2.082, 3.463, 22.881], [10.105, 8.706, 24.646], [3.016, 10.001, 19.675], [0.704, 8.507, 21.014], [5.131, 7.03, 18.384], [8.461, 3.526, 16.434], [1.675, 1.479, 15.428], [0.977, 1.724, 21.067], [7.331, 6.965, 22.893], [6.979, 9.942, 17.014], [7.624, 1.12, 19.594], [6.001, 10.247, 18.836], [7.518, 1.363, 17.485], [1.827, 5.914, 18.143], [9.442, 4.797, 14.246], [6.833, 7.851, 16.603], [9.858, 3.807, 15.407], [1.031, 8.238, 17.543], [5.266, 10.447, 16.043], [4.921, 1.572, 15.658], [5.734, 4.826, 15.855], [4.491, 5.163, 13.28], [0.7, 4.444, 16.364], [10.37, 7.5, 14.824], [6.716, 3.311, 17.097], [1.269, 3.234, 19.109], [0.065, 2.366, 14.729], [8.626, 6.077, 18.683], [6.341, 2.308, 15.165], [7.893, 9.683, 13.239], [0.387, 0.24, 18.489], [2.113, 6.499, 14.725], [3.996, 4.343, 19.076], [3.512, 1.621, 14.635], [4.816, 2.516, 17.102], [8.956, 9.372, 17.275], [3.216, 4.309, 15.807], [5.888, 6.551, 17.0], [0.115, 9.648, 17.251], [9.32, 6.31, 17.127], [4.236, 5.369, 15.032], [0.807, 10.276, 15.762], [6.546, 3.079, 18.992]]}, "structure_after_r2SCAN": {"cell_angstrom": [10.5, 10.5, 30.0], "elements": "Si O Si Si Si O O O O Si O O Si O O O O O Si O O Si O O Si Si O Si O Si O O O O Si O O Si O Si O O O Si Si O Si Si Si O Si O O O Si O O O O O O O O Si O O O O O Si O O Hf O Hf O O O O O O Hf O O O Hf Hf O Hf O O Hf Hf Hf O O Hf O Hf O O Hf Hf Hf O Hf O O O Hf O O Hf Hf Hf O O O O O O Hf O O Hf O O O O O O O O O O Hf O O Hf Hf O O O O O V O O V O O O O Ta O O V O Ta O O O O O O O V V O V O O", "tags": "0000100111000100000111001101100111011011100001101100001110011011110010002212121222122121222221112111211221222211221221211221112222211111121111111111111111111111111111111111", "positions_angstrom": [[8.664, 9.329, 6.29], [10.185, 8.838, 6.229], [7.684, 6.596, 6.143], [7.259, 2.282, 8.569], [9.483, 8.459, 10.768], [2.057, 10.131, 6.211], [5.978, 1.662, 7.775], [2.771, 5.426, 11.225], [4.457, 7.357, 12.009], [2.81, 2.384, 9.124], [9.453, 3.037, 5.296], [3.985, 9.291, 7.686], [4.941, 5.082, 6.316], [9.594, 10.02, 10.325], [10.035, 4.465, 7.545], [1.264, 8.725, 8.275], [8.048, 9.364, 7.81], [1.68, 3.224, 8.342], [7.469, 8.053, 8.609], [3.733, 9.857, 12.598], [3.207, 7.647, 9.512], [2.143, 9.825, 12.297], [6.226, 5.941, 5.8], [8.746, 0.332, 5.679], [5.274, 4.378, 9.255], [4.244, 5.772, 11.765], [8.416, 2.32, 7.453], [8.962, 0.929, 10.812], [4.169, 3.208, 9.365], [5.539, 1.998, 6.229], [4.389, 0.881, 5.959], [0.6, 6.15, 12.465], [0.347, 7.691, 10.34], [7.798, 1.427, 9.824], [3.386, 0.126, 7.0], [2.302, 1.929, 10.574], [0.552, 4.894, 10.032], [2.026, 5.938, 6.163], [8.291, 0.706, 12.292], [4.824, 8.916, 11.876], [6.762, 3.729, 9.104], [6.88, 1.986, 5.306], [7.811, 8.13, 5.542], [4.512, 8.522, 8.987], [0.859, 4.606, 8.459], [10.178, 1.959, 10.966], [1.136, 2.064, 11.665], [1.22, 8.806, 6.653], [1.233, 5.019, 11.525], [5.268, 5.282, 10.6], [9.922, 4.499, 5.916], [8.8, 5.603, 5.521], [1.813, 5.718, 7.764], [5.887, 7.891, 8.469], [0.998, 7.148, 13.71], [1.214, 3.56, 12.272], [6.237, 9.143, 12.631], [4.932, 5.23, 7.92], [3.539, 5.602, 5.698], [1.982, 9.626, 10.695], [1.425, 0.772, 12.682], [0.9, 5.006, 5.4], [4.967, 9.361, 10.316], [1.726, 8.352, 9.732], [8.107, 7.923, 10.079], [9.175, 8.441, 12.373], [4.967, 3.49, 6.005], [1.839, 7.519, 5.91], [1.518, 8.57, 13.058], [8.409, 1.913, 5.882], [7.998, 6.759, 7.757], [3.024, 1.074, 8.244], [6.102, 5.029, 23.058], [7.214, 3.28, 22.768], [4.64, 10.26, 20.335], [9.935, 10.277, 22.57], [0.825, 5.113, 20.907], [7.544, 1.53, 24.582], [9.115, 4.516, 19.229], [4.735, 1.527, 24.534], [9.934, 3.272, 22.566], [3.438, 10.277, 24.157], [9.882, 6.996, 19.248], [1.965, 10.276, 22.765], [7.215, 10.282, 22.768], [1.431, 6.739, 19.912], [0.85, 1.526, 23.047], [2.161, 1.782, 17.143], [0.852, 8.527, 23.05], [2.293, 8.528, 24.58], [2.293, 1.529, 24.573], [8.69, 3.277, 24.155], [0.852, 5.026, 23.048], [10.342, 3.28, 20.469], [8.419, 9.723, 19.959], [3.322, 6.94, 20.19], [6.103, 8.531, 23.056], [7.846, 9.916, 14.947], [5.229, 6.774, 20.369], [5.819, 4.956, 20.946], [4.686, 10.28, 22.574], [1.879, 1.016, 19.31], [0.611, 6.41, 16.353], [8.689, 10.279, 24.157], [7.546, 5.028, 24.584], [5.011, 3.201, 20.279], [9.987, 1.528, 24.526], [4.736, 5.028, 24.533], [1.964, 6.777, 22.766], [6.099, 1.53, 23.057], [3.672, 1.673, 20.08], [7.515, 6.867, 19.718], [3.438, 6.776, 24.158], [3.436, 3.277, 24.157], [9.057, 8.076, 20.691], [9.932, 6.776, 22.566], [4.736, 8.526, 24.53], [6.929, 5.111, 17.653], [2.293, 5.027, 24.579], [5.745, 8.592, 20.963], [6.064, 1.359, 20.883], [8.692, 6.777, 24.158], [7.546, 8.533, 24.584], [8.821, 2.142, 20.165], [2.405, 3.897, 17.717], [4.344, 6.684, 15.765], [4.685, 6.777, 22.573], [9.988, 5.025, 24.523], [4.685, 3.277, 22.575], [1.965, 3.279, 22.762], [9.988, 8.522, 24.526], [2.914, 9.825, 19.559], [0.588, 8.337, 20.898], [5.117, 6.882, 18.285], [8.402, 3.339, 16.297], [1.618, 1.368, 15.328], [0.88, 1.544, 20.938], [7.214, 6.78, 22.774], [6.896, 9.753, 16.929], [7.536, 0.951, 19.483], [5.901, 10.082, 18.698], [7.466, 1.186, 17.369], [1.721, 5.765, 18.052], [9.374, 4.703, 14.142], [6.748, 7.67, 16.426], [9.788, 3.677, 15.277], [0.966, 8.125, 17.45], [5.266, 10.245, 15.823], [4.907, 1.384, 15.479], [5.644, 4.634, 15.744], [4.439, 5.05, 13.208], [0.615, 4.313, 16.241], [10.334, 7.454, 14.772], [6.66, 3.118, 16.984], [1.168, 3.066, 18.989], [0.021, 2.258, 14.579], [8.548, 5.904, 18.57], [6.304, 2.151, 14.976], [7.927, 9.622, 13.209], [0.272, 0.125, 18.343], [2.054, 6.366, 14.68], [3.933, 4.137, 18.909], [3.458, 1.475, 14.524], [4.812, 2.266, 16.956], [8.876, 9.18, 17.179], [3.119, 4.098, 15.688], [5.819, 6.373, 16.886], [0.029, 9.512, 17.124], [9.222, 6.147, 16.994], [4.146, 5.192, 14.967], [0.733, 10.177, 15.643], [6.471, 2.903, 18.871]]}, "run_times": ["melt and quench of 2 cells with the learned potential PET-MAD, 64 runs (172 atoms): 4,335 to 5,712 s each on 4 vCPUs (AMD EPYC).", "r²SCAN relaxation, 128 runs (172 atoms): 114 to 1,247 s each on 16 vCPUs (AMD EPYC, Intel Xeon).", "HSE06 single point, 4 runs (172 atoms): 740 to 2,369 s each on 16 vCPUs (AMD EPYC, Intel Xeon)."]}